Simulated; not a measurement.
{"formula": "NaBr", "space_group": "Fm-3m", "property": "relaxed structure and ground state", "method": {"name": "LAK", "program": "VASP 6.6.1", "in_general": "The crystal is relaxed with density functional theory in VASP, a plane-wave PAW code, using LAK, a meta-GGA functional, with spin. DFT starts from a learned potential's guess (PET-MAD or PET-OMat) where that lies near the starting structure, and from the starting structure too where the guess goes far. A few collinear magnetic orders are tried wherever a moment survives, and the relaxation keeps the starting symmetry unless such an order lowers it. All this is at 0 K, for perfectly ordered crystals, without zero-point energy, spin–orbit coupling, a Hubbard U or long-range dispersion forces. VASP gives the energies, forces and stresses, and our own optimiser moves the atoms and the cell, with the stress corrected for the finite cutoff."}, "structure": {"cell": {"a": 5.91}, "sites": [["Na", "4a", 0, 0, 0], ["Br", "4b", 0.5, 0.5, 0.5]], "relaxed_in": "LAK", "starting_structure": "a measured one from the Crystallography Open Database", "before_relaxation": {"space_group": "Fm-3m", "cell": {"a": 5.974}, "sites": [["Na", "4a", 0, 0, 0], ["Br", "4b", 0.5, 0.5, 0.5]]}}, "values": {"volume_Å3_per_atom": 25.81, "density_g_per_cm3": 3.31, "formation_energy_eV_per_atom": -1.807, "band_gap_eV": 5.22, "least_direct_gap_eV": 5.22, "magnetic_order": "none"}, "measured": ["Measured at 305 K: a = 5.974 Å (Deshpande, Acta Crystallographica, 1961; COD 9007464). The relaxed volume is 3.2% smaller."], "notes_on_the_results": {"notes": ["Relaxed NaBr: space group Fm-3m, 2 atoms in the primitive cell, 25.81 Å³ per atom, 3.31 g/cm³", "Neighbours: Na has 6 Br at 2.96 Å [NaBr₆ octahedron]. Br has 6 Na at 2.96 Å.", "Formation energy: −1.807 eV per atom, from bcc Na (space group Im-3m) and solid Br₂ (space group Cmce).", "Magnetism: no moments survive from a start with parallel spins.", "Band gap (LAK): 5.22 eV, direct, at Γ."]}, "run_times": {"this_calculation": ["VASP, LAK single point, 2 runs (2 atoms): 25 s (5×5×5 k-mesh, spin-polarised, light settings) and 37 s (7×7×7 k-mesh) on 4 vCPUs (AMD EPYC).", "The learned potential PET-OMat, finite-difference Hessian to precondition DFT's relaxation (2 atoms): 9 s on 4 vCPUs (AMD EPYC).", "VASP, LAK relaxation (2 atoms, 5×5×5 k-mesh, 2 steps): 54 s on 4 vCPUs (AMD EPYC).", "VASP, LAK single point with band energies (2 atoms, 6×6×6 k-mesh, bands at 47 k-points): 74 s on 4 vCPUs (AMD EPYC).", "Together these used 13 vCPU-minutes."]}}